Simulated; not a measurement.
{"material": "amorphous SiO₂/largely crystalline HfO₂ with an oxide layer of 75% Sr and 25% Li", "family": "dipole layers between amorphous silica and largely crystalline hafnia", "design": {"dopant": "Sr", "codopant": "Li", "share": 25}, "added_cations_1e14_per_cm2": {"Li": 1.81, "Sr": 5.44}, "method": "Learned potentials made this structure. NEP89 quenched the two films, and PET-MAD relaxed them, and then, with every mass set to 25 u, melted the middle of the stack at 5000 K, held it at 3200 K for 4.5 ps, cooled it to 1400 K in 9 ps and then to 100 K, and relaxed it. r²SCAN at 500 eV (PAW, Γ point, dipole correction) then relaxed it for up to 12 steps, towards 0.12 eV/Å. Atoms tagged 0 stayed where the potentials put them, and those tagged 2 moved as one body. The undoped stacks' and crystalline oxides' values were calculated beforehand in the DFT code, with the same PAW files. A threshold shift is the vacuum step of a blank, which is the same stack with a layer of HfO₂, less this stack's.", "check_against_measurements": "This method missed its check: for six elements, differences between mean shifts were 0.32 V off, where 0.25 was allowed and predicting no change gives 0.44. That supports a large change's direction, and not its size. The other quantities are unchecked. No measured shift was compared for Li. Measured with Sr alone, in other stacks: the most negative of five caps of unknown dose (Kirsch et al., Applied Physics Letters, 2008), whose shifts were 0.25 to 0.6 V in size (Sivasubramani et al., VLSI Symposium 2007).", "limits": "There is no silicon channel, gate metal or fixed charge, and the layer was put at the interface by hand. The potentials have no explicit long-range electrostatics. PET-MAD's energies favour large dipoles more than r²SCAN's do, so it probably exaggerates differences between layers. The slab's free faces can set its gap. The melt's height is fixed by an assumed volume for each oxide, which the added thickness mostly repeats.", "note": "This is one small glass. Its step scatters from glass to glass by 0.6 to 1.2 V, depending on the layer, so only the mean of many is a prediction. A state's shares are as the DFT code divides it among the atoms, and another division would give other shares.", "zero_of_the_shifts": "The blank only adds HfO₂ to HfO₂, which should shift nothing, yet its vacuum step lies 0.26 ± 0.05 V from that of the stack with no layer, for an unknown cause. So the zero of these shifts is unsure by about that much, and those from the blank were mostly more negative than the measured ones.", "threshold_shift_of_all_cells_V": {"mean": -1.219, "standard_error": 0.075, "cells": 128, "mean_from_the_stack_with_no_layer": -0.954}, "r2SCAN": {"vacuum_step_hafnia_less_silica_eV": 0.133, "slab_gap_eV": 3.934, "highest_filled_state_shares": {"Si": 0.0, "O": 0.95, "Hf": 0.04, "Li": 0.0, "Sr": 0.01}, "lowest_empty_state_shares": {"Si": 0.17, "O": 0.66, "Hf": 0.05, "Li": 0.03, "Sr": 0.1}, "threshold_shift_V": -1.673, "largest_force_left_eV_per_angstrom": 0.114, "dopants": {"Li": {"effective_coordination_number": 2.77, "oxygen_bond_angstrom": 2.004, "share_of_its_oxygens_on_Si": 0.17, "share_of_its_oxygens_on_Hf": 0.83}, "Sr": {"effective_coordination_number": 5.35, "oxygen_bond_angstrom": 2.556, "share_of_its_oxygens_on_Si": 0.52, "share_of_its_oxygens_on_Hf": 0.67}}, "Si_O_Si_bridges": 43, "oxygens_on_one_Si": 11, "O_O_bonds": 0}, "structure_from_the_learned_potentials": {"cell_angstrom": [10.5, 10.5, 29.0], "elements": "Si O Si O O O O Si Si Si O Si Si O O O O O Si O O O Si Si O O Si O O Si Si O Si O O O O O Si O O Si O O O O O Si Si O O O O Si Si O O O O O O Si Si O O O O Si O Si O O O Hf Hf O Hf Hf O Hf Hf O O O O O O O O O Hf Hf Hf O O O O O O O Hf Hf Hf Hf O O O O Hf O O O Hf O O Hf O O O O O Hf O O O O O Hf O O O O Hf O Hf Hf Hf Hf O O O O O Hf O O Li O Li Sr Sr O O Sr O Sr O Sr Sr", "tags": "111110010000110110011101010101100001001110000101001011000001110010111011222111211211211111222111121211121212111112122212112122121112111112111221111111111111111", "positions_angstrom": [[6.8, 7.003, 10.045], [9.299, 9.38, 12.482], [1.962, 4.039, 10.865], [2.25, 9.71, 15.117], [7.08, 0.307, 9.68], [4.228, 0.771, 6.12], [3.615, 0.023, 8.474], [9.754, 6.741, 10.034], [8.544, 1.323, 6.235], [1.654, 8.799, 6.74], [7.317, 7.693, 6.217], [6.32, 3.353, 6.272], [8.094, 4.584, 11.051], [7.71, 3.541, 9.823], [10.498, 6.438, 8.661], [6.879, 5.659, 11.034], [9.487, 5.259, 10.584], [3.289, 8.769, 6.571], [4.272, 9.977, 7.089], [6.278, 8.202, 11.042], [0.195, 1.18, 12.226], [0.326, 8.979, 19.73], [1.027, 1.058, 5.951], [6.206, 3.193, 9.304], [3.034, 5.487, 8.136], [5.74, 2.241, 10.578], [7.544, 6.204, 6.859], [0.288, 7.541, 11.042], [8.376, 9.32, 8.1], [2.51, 9.3, 13.574], [7.236, 6.648, 16.749], [3.107, 3.1, 7.246], [0.102, 6.146, 7.081], [7.594, 2.522, 5.687], [7.888, 10.376, 5.82], [7.953, 1.065, 11.983], [9.104, 5.886, 6.552], [1.35, 9.315, 8.281], [1.731, 1.167, 11.688], [9.653, 0.148, 10.149], [1.105, 8.545, 13.253], [2.081, 4.222, 7.781], [1.308, 1.248, 7.556], [0.946, 4.78, 6.774], [2.177, 1.953, 5.173], [2.506, 2.575, 11.502], [8.712, 1.345, 7.88], [6.556, 0.906, 11.077], [7.343, 9.203, 6.82], [6.665, 4.953, 6.279], [5.467, 0.154, 11.938], [1.139, 9.95, 5.693], [2.605, 0.196, 12.659], [4.071, 5.532, 9.405], [8.544, 0.18, 9.004], [5.803, 9.532, 7.212], [6.145, 2.661, 7.75], [0.892, 7.412, 6.431], [7.179, 6.339, 8.438], [8.746, 7.111, 17.235], [1.531, 3.744, 9.3], [9.379, 0.336, 11.742], [2.012, 0.276, 8.668], [4.918, 3.121, 5.435], [3.155, 5.185, 10.78], [10.025, 1.533, 5.591], [1.822, 0.488, 10.225], [10.272, 8.038, 12.492], [5.082, 4.312, 9.29], [3.613, 2.255, 5.946], [4.885, 6.892, 9.549], [8.42, 7.59, 10.134], [2.072, 9.73, 21.978], [9.078, 8.059, 23.109], [0.339, 5.622, 21.5], [3.687, 1.126, 16.94], [9.047, 2.721, 20.934], [5.788, 4.774, 15.275], [9.088, 4.633, 22.006], [4.1, 4.344, 18.207], [5.786, 7.872, 19.422], [7.329, 6.814, 23.236], [7.601, 1.499, 16.868], [7.246, 1.205, 20.633], [5.576, 1.667, 22.683], [0.382, 1.402, 16.94], [9.202, 9.8, 18.114], [5.39, 0.3, 14.891], [5.271, 2.722, 18.779], [5.68, 0.11, 18.083], [3.819, 0.331, 22.516], [7.32, 0.331, 22.527], [5.576, 8.067, 23.102], [2.264, 4.081, 17.44], [3.722, 3.751, 20.391], [3.915, 8.812, 19.27], [4.64, 3.4, 16.355], [3.831, 9.253, 23.819], [2.1, 1.727, 19.129], [9.079, 1.663, 22.699], [0.357, 0.425, 18.791], [10.12, 4.856, 13.524], [3.734, 0.386, 18.815], [3.839, 5.626, 21.499], [4.169, 5.718, 16.427], [2.078, 1.667, 22.681], [7.379, 6.455, 19.612], [2.067, 7.16, 21.302], [5.694, 1.564, 16.351], [4.027, 1.126, 20.69], [9.191, 1.898, 19.02], [7.369, 9.058, 19.65], [2.001, 2.714, 20.903], [5.589, 4.639, 21.996], [8.472, 4.07, 12.528], [0.318, 0.329, 22.526], [5.569, 7.159, 21.296], [3.828, 6.812, 23.239], [6.116, 7.614, 17.461], [0.324, 9.249, 23.827], [9.698, 3.993, 15.175], [7.654, 0.491, 18.624], [7.318, 9.252, 23.827], [2.025, 9.91, 18.03], [2.088, 4.637, 21.997], [0.329, 6.808, 23.246], [7.357, 3.738, 20.472], [7.344, 5.623, 21.498], [0.301, 3.72, 20.385], [6.474, 2.987, 14.753], [2.377, 2.543, 14.764], [5.578, 9.732, 21.967], [2.745, 4.463, 15.465], [4.123, 6.079, 19.416], [2.02, 1.051, 15.993], [9.066, 7.85, 19.279], [5.602, 2.761, 20.829], [2.075, 8.062, 23.107], [4.178, 4.708, 13.948], [0.25, 6.398, 19.53], [0.302, 1.162, 20.751], [9.082, 7.156, 21.301], [9.072, 9.726, 21.981], [1.915, 7.872, 19.232], [3.749, 8.352, 13.256], [1.399, 5.634, 14.583], [8.26, 2.694, 15.326], [6.798, 6.755, 15.134], [3.043, 5.864, 12.936], [3.962, 8.156, 16.443], [4.589, 2.173, 13.28], [1.895, 7.278, 17.397], [1.012, 4.493, 12.057], [10.215, 3.779, 17.671], [6.947, 5.064, 16.986], [0.256, 7.596, 15.798], [9.618, 6.887, 13.412], [6.346, 8.856, 13.448], [4.159, 8.95, 10.692]]}, "structure_after_r2SCAN": {"cell_angstrom": [10.5, 10.5, 29.0], "elements": "Si O Si O O O O Si Si Si O Si Si O O O O O Si O O O Si Si O O Si O O Si Si O Si O O O O O Si O O Si O O O O O Si Si O O O O Si Si O O O O O O Si Si O O O O Si O Si O O O Hf Hf O Hf Hf O Hf Hf O O O O O O O O O Hf Hf Hf O O O O O O O Hf Hf Hf Hf O O O O Hf O O O Hf O O Hf O O O O O Hf O O O O O Hf O O O O Hf O Hf Hf Hf Hf O O O O O Hf O O Li O Li Sr Sr O O Sr O Sr O Sr Sr", "tags": "111110010000110110011101010101100001001110000101001011000001110010111011222111211211211111222111121211121212111112122212112122121112111112111221111111111111111", "positions_angstrom": [[6.792, 7.014, 10.042], [9.317, 9.44, 12.459], [1.962, 4.051, 10.838], [2.245, 9.776, 15.05], [7.082, 0.314, 9.666], [4.228, 0.771, 6.12], [3.615, 0.023, 8.474], [9.744, 6.774, 10.02], [8.544, 1.323, 6.235], [1.654, 8.799, 6.74], [7.317, 7.693, 6.217], [6.32, 3.353, 6.272], [8.096, 4.607, 11.044], [7.713, 3.578, 9.801], [10.498, 6.438, 8.661], [6.871, 5.673, 11.029], [9.477, 5.3, 10.578], [3.289, 8.769, 6.571], [4.272, 9.977, 7.089], [6.28, 8.228, 11.017], [0.216, 1.24, 12.198], [0.36, 9.152, 19.589], [1.027, 1.058, 5.951], [6.21, 3.215, 9.3], [3.034, 5.487, 8.136], [5.751, 2.257, 10.561], [7.544, 6.204, 6.859], [0.285, 7.6, 10.988], [8.376, 9.32, 8.1], [2.53, 9.357, 13.522], [7.245, 6.753, 16.633], [3.107, 3.1, 7.246], [0.102, 6.146, 7.081], [7.594, 2.522, 5.687], [7.888, 10.376, 5.82], [7.973, 1.122, 11.944], [9.104, 5.886, 6.552], [1.35, 9.315, 8.281], [1.752, 1.211, 11.664], [9.665, 0.17, 10.131], [1.138, 8.602, 13.166], [2.081, 4.222, 7.781], [1.308, 1.248, 7.556], [0.946, 4.78, 6.774], [2.177, 1.953, 5.173], [2.549, 2.6, 11.448], [8.712, 1.345, 7.88], [6.571, 0.924, 11.061], [7.343, 9.203, 6.82], [6.665, 4.953, 6.279], [5.485, 0.168, 11.91], [1.139, 9.95, 5.693], [2.643, 0.243, 12.612], [4.072, 5.546, 9.401], [8.544, 0.18, 9.004], [5.803, 9.532, 7.212], [6.145, 2.661, 7.75], [0.892, 7.412, 6.431], [7.179, 6.339, 8.438], [8.763, 7.203, 17.1], [1.526, 3.742, 9.28], [9.399, 0.393, 11.721], [2.012, 0.276, 8.668], [4.918, 3.121, 5.435], [3.138, 5.214, 10.757], [10.025, 1.533, 5.591], [1.816, 0.499, 10.216], [10.287, 8.1, 12.444], [5.074, 4.319, 9.277], [3.613, 2.255, 5.946], [4.893, 6.901, 9.533], [8.406, 7.613, 10.109], [2.124, 9.888, 21.813], [9.13, 8.217, 22.943], [0.391, 5.78, 21.335], [3.73, 1.29, 16.812], [9.097, 2.881, 20.78], [5.825, 4.886, 15.108], [9.139, 4.791, 21.841], [4.207, 4.51, 18.045], [5.826, 8.051, 19.268], [7.38, 6.972, 23.071], [7.652, 1.572, 16.704], [7.294, 1.371, 20.478], [5.628, 1.825, 22.518], [0.411, 1.563, 16.797], [9.241, 9.936, 17.947], [5.396, 0.377, 14.813], [5.345, 2.853, 18.612], [5.715, 0.24, 17.965], [3.871, 0.489, 22.35], [7.372, 0.489, 22.362], [5.627, 8.225, 22.937], [2.351, 4.246, 17.306], [3.782, 3.923, 20.209], [3.944, 8.981, 19.133], [4.671, 3.528, 16.191], [3.882, 9.411, 23.653], [2.13, 1.902, 18.959], [9.13, 1.821, 22.534], [0.379, 0.587, 18.644], [10.131, 4.931, 13.482], [3.777, 0.552, 18.675], [3.89, 5.784, 21.334], [4.2, 5.854, 16.212], [2.129, 1.825, 22.516], [7.415, 6.629, 19.455], [2.119, 7.318, 21.137], [5.732, 1.688, 16.231], [4.054, 1.318, 20.533], [9.232, 2.05, 18.868], [7.421, 9.221, 19.517], [2.065, 2.872, 20.741], [5.641, 4.798, 21.83], [8.483, 4.09, 12.51], [0.369, 0.487, 22.36], [5.621, 7.317, 21.131], [3.88, 6.97, 23.074], [6.163, 7.797, 17.299], [0.376, 9.407, 23.662], [9.708, 4.155, 15.161], [7.696, 0.633, 18.481], [7.37, 9.41, 23.662], [2.058, 10.094, 17.872], [2.14, 4.795, 21.832], [0.381, 6.966, 23.08], [7.41, 3.902, 20.311], [7.395, 5.781, 21.333], [0.357, 3.885, 20.222], [6.515, 3.075, 14.646], [2.405, 2.602, 14.646], [5.629, 9.89, 21.801], [2.805, 4.536, 15.322], [4.209, 6.246, 19.25], [2.049, 1.131, 15.909], [9.104, 8.004, 19.129], [5.659, 2.922, 20.675], [2.126, 8.22, 22.942], [4.22, 4.764, 13.781], [0.292, 6.557, 19.356], [0.351, 1.338, 20.595], [9.133, 7.314, 21.135], [9.124, 9.884, 21.816], [1.954, 8.055, 19.095], [3.771, 8.406, 13.222], [1.448, 5.709, 14.426], [8.296, 2.813, 15.304], [6.871, 6.831, 15.0], [3.058, 5.947, 12.845], [3.993, 8.29, 16.312], [4.614, 2.241, 13.2], [1.946, 7.448, 17.268], [0.977, 4.467, 11.999], [10.371, 3.969, 17.608], [6.845, 5.197, 16.919], [0.277, 7.662, 15.705], [9.63, 6.954, 13.356], [6.384, 8.916, 13.446], [4.168, 8.976, 10.698]]}, "run_times": ["melt and quench of 2 cells with the learned potential PET-MAD, 64 runs (159 atoms): 2,457 to 6,247 s each on 4 vCPUs (AMD EPYC, Intel Xeon).", "r²SCAN relaxation, 128 runs (159 atoms): 148 to 805 s each on 16 vCPUs (AMD EPYC, Intel Xeon).", "HSE06 single point, 4 runs (159 atoms): 485 to 818 s each on 16 vCPUs (AMD EPYC, Intel Xeon)."]}